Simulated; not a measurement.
{"material": "amorphous SiO₂/largely crystalline HfO₂ with an oxide layer of 50% Eu and 50% Rb", "family": "dipole layers between amorphous silica and largely crystalline hafnia", "design": {"dopant": "Eu", "codopant": "Rb", "share": 50}, "added_cations_1e14_per_cm2": {"Eu": 3.63, "Rb": 3.63}, "method": "Learned potentials made this structure. NEP89 quenched the two films, and PET-MAD relaxed them, and then, with every mass set to 25 u, melted the middle of the stack at 5000 K, held it at 3200 K for 4.5 ps, cooled it to 1400 K in 9 ps and then to 100 K, and relaxed it. r²SCAN in VASP at 420 eV (PAW, Γ point, dipole correction) then relaxed it for up to 12 steps, towards 0.12 eV/Å. Atoms tagged 0 stayed where the potentials put them, and those tagged 2 moved as one body. A threshold shift is the vacuum step of a blank, which is the same stack with a layer of HfO₂, less this stack's. The learned potential is poor for open 4f shells, so it melted Y in place of Eu, and only the DFT relaxation tells the two apart. There Eu is trivalent, with its 4f electrons held in the core, so their levels are left out of the gap. Our DFT code has no PAW file of Eu, Gd or Yb with 4f in the core, so VASP calculated these cells. The undoped ones are our DFT code's.", "check_against_measurements": "This method missed its check: for six elements, differences between mean shifts were 0.32 V off, where 0.25 was allowed and predicting no change gives 0.44. That supports a large change's direction, and not its size. The other quantities are unchecked. No measured shift was compared for Eu. No measured shift was compared for Rb.", "limits": "There is no silicon channel, gate metal or fixed charge, and the layer was put at the interface by hand. The potentials have no explicit long-range electrostatics. PET-MAD's energies favour large dipoles more than r²SCAN's do, so it probably exaggerates differences between layers. The slab's free faces can set its gap. The melt's height is fixed by an assumed volume for each oxide, which the added thickness mostly repeats.", "note": "This is one small glass. Its step scatters from glass to glass by 0.6 to 1.2 V, depending on the layer, so only the mean of many is a prediction. A state's shares are of its weight inside VASP's PAW spheres, and another division would give other shares.", "zero_of_the_shifts": "The blank only adds HfO₂ to HfO₂, which should shift nothing, yet its vacuum step lies 0.26 ± 0.05 V from that of the stack with no layer, for an unknown cause. So the zero of these shifts is unsure by about that much, and those from the blank were mostly more negative than the measured ones.", "threshold_shift_of_all_cells_V": {"mean": -1.35, "standard_error": 0.097, "cells": 124, "mean_from_the_stack_with_no_layer": -1.085}, "r2SCAN": {"vacuum_step_hafnia_less_silica_eV": 0.947, "slab_gap_eV": 3.027, "highest_filled_state_shares": {"Si": 0.0, "O": 0.85, "Hf": 0.14, "Rb": 0.01, "Eu": 0.0}, "lowest_empty_state_shares": {"Si": 0.12, "O": 0.34, "Hf": 0.05, "Rb": 0.02, "Eu": 0.45}, "threshold_shift_V": -2.563, "largest_force_left_eV_per_angstrom": 0.493, "dopants": {"Eu": {"effective_coordination_number": 4.42, "oxygen_bond_angstrom": 2.231, "share_of_its_oxygens_on_Si": 0.53, "share_of_its_oxygens_on_Hf": 0.53}, "Rb": {"effective_coordination_number": 6.34, "oxygen_bond_angstrom": 2.922, "share_of_its_oxygens_on_Si": 0.48, "share_of_its_oxygens_on_Hf": 0.56}}, "Si_O_Si_bridges": 44, "oxygens_on_one_Si": 8, "O_O_bonds": 0}, "structure_from_the_learned_potentials": {"cell_angstrom": [10.5, 10.5, 29.0], "elements": "Si O Si O O O O O O Si O O O O Si Si O Si O Si O O O O Si O Si Si O O Si O O Si Si Si O O O Si O Si O O O Si Si Si Si O O O O O O O O O O O Si Si O O Si O O Si O O O O Hf O O O O O O O O O O O Hf Hf Hf O Hf O O O O O Hf Hf O O Hf O Hf O O O Hf O O O O Hf Hf O O Hf O O O O Hf Hf O O Hf Hf O O Hf O O Hf O O O Hf Hf O O O Hf O Hf O Hf O Rb O Eu O O O Rb Rb O Rb Eu Eu O Eu O O", "tags": "1110101011001010111000011000011000001001101011011110011011100010000111001111212221121112122211122121222212112221222121112112111221111221122122221111111111111111", "positions_angstrom": [[7.287, 10.444, 13.089], [10.286, 1.058, 10.154], [3.004, 8.708, 11.549], [9.895, 1.526, 5.98], [6.67, 3.636, 12.314], [2.95, 8.216, 5.258], [6.358, 10.036, 11.707], [3.954, 6.67, 8.683], [8.325, 5.425, 12.63], [9.809, 1.489, 11.68], [7.539, 0.433, 5.211], [5.524, 9.154, 5.183], [1.876, 7.537, 11.41], [8.316, 4.594, 7.623], [6.927, 8.894, 10.642], [4.426, 3.384, 8.506], [3.43, 1.852, 11.991], [7.285, 3.986, 8.816], [1.842, 2.574, 10.136], [0.412, 2.685, 6.523], [1.203, 8.597, 7.169], [1.874, 0.763, 8.147], [1.94, 2.366, 6.106], [7.739, 4.896, 10.132], [8.973, 6.913, 12.214], [10.326, 4.081, 5.958], [7.068, 9.426, 5.653], [8.041, 10.284, 8.253], [0.317, 2.795, 8.152], [5.831, 8.208, 9.668], [2.209, 0.997, 12.766], [9.375, 7.399, 7.203], [2.1, 6.208, 6.752], [9.219, 7.242, 5.586], [4.06, 9.236, 5.912], [2.875, 1.327, 6.957], [0.686, 1.568, 12.548], [3.12, 4.274, 8.177], [8.546, 5.795, 5.261], [8.044, 4.201, 11.587], [6.531, 1.303, 13.54], [1.636, 7.568, 5.979], [7.767, 7.759, 11.395], [5.764, 4.244, 8.152], [9.149, 2.995, 11.647], [2.972, 3.175, 11.086], [8.265, 1.59, 6.088], [4.376, 8.235, 8.917], [0.784, 6.991, 10.346], [4.386, 3.12, 10.128], [7.77, 9.964, 9.771], [0.289, 7.352, 5.053], [3.415, 0.221, 5.914], [10.083, 6.302, 11.144], [3.445, 9.012, 9.987], [9.588, 9.929, 7.917], [7.035, 2.595, 9.667], [6.934, 9.314, 14.155], [8.737, 0.442, 12.39], [7.849, 1.303, 7.667], [10.303, 8.498, 7.967], [2.657, 5.803, 8.227], [1.474, 5.968, 9.305], [7.112, 9.356, 7.285], [8.732, 4.411, 6.08], [4.313, 8.902, 7.464], [8.168, 8.371, 5.052], [0.93, 1.699, 9.156], [2.267, 10.025, 12.121], [0.101, 8.196, 9.512], [4.19, 2.051, 7.603], [7.878, 3.098, 5.587], [7.786, 10.2, 18.59], [9.617, 7.669, 13.395], [0.768, 5.785, 20.341], [9.521, 5.788, 18.116], [0.732, 4.275, 23.947], [4.162, 3.115, 19.864], [4.234, 4.275, 23.948], [0.733, 9.524, 23.948], [9.485, 1.866, 21.938], [4.097, 0.463, 20.329], [2.022, 6.46, 17.919], [7.733, 9.523, 23.947], [6.547, 4.142, 14.47], [2.319, 7.004, 19.842], [5.929, 6.865, 19.338], [4.235, 9.524, 23.948], [4.496, 9.946, 18.674], [5.984, 9.841, 22.128], [5.982, 1.868, 21.938], [9.485, 9.841, 22.127], [1.142, 9.273, 16.853], [0.636, 8.227, 20.132], [2.794, 7.943, 16.968], [2.483, 8.373, 23.518], [4.23, 7.084, 23.885], [5.73, 5.866, 14.267], [9.484, 3.124, 23.52], [4.15, 10.019, 16.453], [4.234, 5.709, 22.418], [7.736, 4.274, 23.948], [7.736, 7.082, 23.888], [4.235, 1.834, 23.895], [9.587, 6.87, 19.746], [2.483, 4.593, 22.129], [4.524, 7.796, 17.964], [6.872, 6.576, 17.617], [9.485, 4.588, 22.125], [5.984, 3.124, 23.521], [9.485, 8.373, 23.519], [9.155, 8.696, 18.759], [0.734, 7.082, 23.892], [4.235, 0.462, 22.422], [2.478, 7.119, 21.934], [4.171, 6.187, 20.213], [0.735, 1.833, 23.894], [3.193, 7.397, 15.16], [7.833, 4.835, 17.796], [0.576, 9.711, 18.857], [2.486, 1.871, 21.94], [7.752, 0.894, 20.267], [9.688, 2.11, 19.812], [2.484, 3.126, 23.522], [0.826, 0.599, 20.328], [5.823, 1.157, 18.271], [2.531, 2.052, 19.882], [5.985, 4.591, 22.13], [5.985, 7.117, 21.936], [6.079, 2.594, 19.73], [2.636, 9.008, 18.977], [0.864, 3.076, 19.478], [7.725, 6.172, 20.236], [7.735, 0.459, 22.42], [0.733, 5.711, 22.418], [2.671, 1.129, 18.125], [7.509, 10.357, 16.685], [7.734, 1.832, 23.89], [0.735, 0.461, 22.421], [6.235, 9.0, 19.312], [7.736, 5.708, 22.418], [9.487, 7.116, 21.936], [5.984, 8.374, 23.518], [2.485, 9.845, 22.131], [3.777, 4.386, 17.334], [4.223, 8.228, 12.455], [2.192, 0.52, 16.213], [2.571, 1.15, 14.284], [9.69, 0.723, 18.342], [7.893, 4.279, 15.866], [5.118, 5.856, 11.316], [8.927, 7.928, 15.935], [2.799, 4.508, 11.834], [1.317, 5.861, 13.713], [5.864, 1.848, 11.343], [5.113, 7.868, 14.405], [8.178, 3.191, 19.102], [5.902, 0.888, 15.84], [5.365, 2.982, 15.44], [6.073, 4.43, 18.831]]}, "structure_after_r2SCAN": {"cell_angstrom": [10.5, 10.5, 29.0], "elements": "Si O Si O O O O O O Si O O O O Si Si O Si O Si O O O O Si O Si Si O O Si O O Si Si Si O O O Si O Si O O O Si Si Si Si O O O O O O O O O O O Si Si O O Si O O Si O O O O Hf O O O O O O O O O O O Hf Hf Hf O Hf O O O O O Hf Hf O O Hf O Hf O O O Hf O O O O Hf Hf O O Hf O O O O Hf Hf O O Hf Hf O O Hf O O Hf O O O Hf Hf O O O Hf O Hf O Hf O Rb O Eu O O O Rb Rb O Rb Eu Eu O Eu O O", "tags": "1110101011001010111000011000011000001001101011011110011011100010000111001111212221121112122211122121222212112221222121112112111221111221122122221111111111111111", "positions_angstrom": [[7.426, 10.466, 13.135], [10.342, 1.062, 10.18], [2.954, 8.734, 11.471], [9.895, 1.526, 5.98], [6.735, 3.652, 12.348], [2.95, 8.216, 5.258], [6.456, 9.963, 11.789], [3.954, 6.67, 8.683], [8.346, 5.412, 12.665], [9.896, 1.538, 11.702], [7.539, 0.433, 5.211], [5.524, 9.154, 5.183], [1.876, 7.518, 11.367], [8.316, 4.594, 7.623], [6.968, 8.861, 10.677], [4.426, 3.384, 8.506], [3.444, 1.831, 11.971], [7.286, 4.008, 8.827], [1.866, 2.603, 10.117], [0.412, 2.685, 6.523], [1.203, 8.597, 7.169], [1.874, 0.763, 8.147], [1.94, 2.366, 6.106], [7.747, 4.919, 10.137], [9.033, 6.893, 12.247], [10.326, 4.081, 5.958], [7.068, 9.426, 5.653], [8.041, 10.284, 8.253], [0.317, 2.795, 8.152], [5.827, 8.218, 9.703], [2.252, 0.943, 12.764], [9.375, 7.399, 7.203], [2.1, 6.208, 6.752], [9.219, 7.242, 5.586], [4.06, 9.236, 5.912], [2.875, 1.327, 6.957], [0.758, 1.627, 12.602], [3.12, 4.274, 8.177], [8.546, 5.795, 5.261], [8.077, 4.193, 11.578], [6.547, 1.263, 13.537], [1.636, 7.568, 5.979], [7.835, 7.711, 11.378], [5.764, 4.244, 8.152], [9.237, 3.043, 11.619], [2.974, 3.175, 11.109], [8.265, 1.59, 6.088], [4.388, 8.23, 8.916], [0.767, 6.949, 10.341], [4.379, 3.15, 10.129], [7.756, 9.949, 9.766], [0.289, 7.352, 5.053], [3.415, 0.221, 5.914], [10.087, 6.242, 11.146], [3.397, 9.026, 9.908], [9.588, 9.929, 7.917], [7.072, 2.61, 9.663], [7.286, 9.307, 14.178], [8.816, 0.513, 12.389], [7.849, 1.303, 7.667], [10.303, 8.498, 7.967], [2.657, 5.803, 8.227], [1.462, 5.944, 9.289], [7.112, 9.356, 7.285], [8.732, 4.411, 6.08], [4.313, 8.902, 7.464], [8.168, 8.371, 5.052], [0.951, 1.712, 9.164], [2.163, 10.047, 11.965], [0.08, 8.156, 9.505], [4.19, 2.051, 7.603], [7.878, 3.098, 5.587], [7.928, 10.961, 18.575], [9.717, 7.635, 13.413], [0.927, 6.563, 20.369], [9.622, 6.571, 18.134], [0.889, 5.083, 23.972], [4.32, 3.84, 19.886], [4.39, 5.083, 23.973], [0.89, 10.332, 23.973], [9.642, 2.674, 21.963], [4.274, 1.251, 20.377], [2.148, 7.306, 17.96], [7.89, 10.331, 23.972], [6.81, 4.626, 14.425], [2.472, 7.79, 19.877], [6.077, 7.731, 19.43], [4.391, 10.332, 23.973], [4.581, 10.713, 18.747], [6.141, 10.649, 22.153], [6.138, 2.676, 21.964], [9.641, 10.648, 22.152], [1.25, 10.064, 16.924], [0.767, 8.97, 20.199], [2.961, 8.77, 16.998], [2.639, 9.181, 23.544], [4.387, 7.891, 23.91], [5.8, 6.186, 14.053], [9.641, 3.932, 23.546], [4.105, 10.705, 16.584], [4.391, 6.516, 22.443], [7.892, 5.082, 23.974], [7.893, 7.89, 23.913], [4.392, 2.642, 23.92], [9.739, 7.616, 19.791], [2.64, 5.401, 22.154], [4.623, 8.595, 18.098], [6.888, 7.255, 17.682], [9.641, 5.396, 22.15], [6.141, 3.931, 23.546], [9.641, 9.181, 23.544], [9.274, 9.453, 18.828], [0.89, 7.89, 23.917], [4.392, 1.27, 22.447], [2.634, 7.927, 21.959], [4.34, 6.983, 20.24], [0.891, 2.641, 23.919], [3.389, 7.873, 15.33], [7.945, 5.565, 17.877], [0.682, 10.438, 18.951], [2.642, 2.679, 21.965], [7.913, 1.658, 20.265], [9.855, 2.856, 19.84], [2.64, 3.933, 23.548], [0.976, 1.364, 20.35], [5.997, 1.817, 18.268], [2.69, 2.813, 19.914], [6.142, 5.399, 22.155], [6.141, 7.925, 21.961], [6.22, 3.268, 19.761], [2.732, 9.799, 19.044], [1.028, 3.796, 19.428], [7.861, 6.93, 20.246], [7.892, 1.266, 22.446], [0.89, 6.518, 22.443], [2.949, 1.901, 18.152], [7.684, 10.981, 16.634], [7.89, 2.64, 23.915], [0.892, 1.269, 22.446], [6.394, 9.791, 19.336], [7.893, 6.516, 22.444], [9.644, 7.924, 21.961], [6.14, 9.182, 23.543], [2.642, 10.653, 22.156], [4.02, 5.252, 17.379], [4.192, 8.323, 12.369], [2.096, 1.414, 16.292], [2.742, 0.906, 14.249], [9.845, 1.467, 18.345], [7.97, 4.954, 15.938], [5.062, 5.858, 11.35], [9.219, 8.483, 16.021], [2.782, 4.485, 11.893], [1.609, 6.197, 13.937], [5.884, 1.831, 11.408], [5.25, 8.202, 14.323], [8.397, 3.948, 19.129], [5.929, 1.428, 15.895], [5.534, 3.484, 15.263], [6.229, 5.004, 18.816]]}, "run_times": ["melt and quench of 2 cells with the learned potential PET-MAD, 64 runs (160 atoms): 1,997 to 6,272 s each on 4 vCPUs (AMD EPYC, Intel Xeon).", "r²SCAN relaxation in VASP, 124 runs (160 atoms): 859 to 5,820 s each on 16 vCPUs (AMD EPYC, Intel Xeon).", "HSE06 single point in VASP, 4 runs (160 atoms): 1,174 to 1,704 s each on 16 vCPUs (AMD EPYC).", "r²SCAN relaxation in VASP, with no result as it passed its time limit: 24,004 s on 16 vCPUs (AMD EPYC)."]}